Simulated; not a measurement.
{"formula": "Cr3IrN", "space_group": "Pm-3m", "property": "phonon spectrum", "method": {"name": "harmonic phonons by finite displacements in r²SCAN", "program": "The DFT code for the forces and phonopy 4.13 for the dynamical matrices, with our own scripts for the force constants, their interpolation and the sums", "known_error": "In our tests on crystals that r²SCAN makes magnetic metals, the highest optical frequency at Γ, without any longitudinal shift, was typically 4% from the measured one and at worst 19% (12 crystals), but it gave a stable ferromagnet (hcp Co) a large imaginary mode in two programs. Those tests had phonopy's usual interpolation, and not this one, which hasn't been tested against measurement. It's least sure for the softest sound waves, which it can make too stiff or too soft, and so for the displacements, above all in layers, chains or molecules."}, "notes": ["The force constants are from frozen waves at 7 distinct wavevectors, on a superlattice that is at least 10 Å across.", "Its magnetic state has less symmetry than its space group, as has any distortion that comes with it, which can split modes, and where it makes two kinds of one named point, the softer is listed.", "The electrons are smeared by 0.15 eV, which weakens any anomaly that comes from the Fermi surface.", "The sums over the modes are given whether or not the crystal survives to each temperature, and leave out anharmonicity, thermal expansion, the electrons' part and the spins' part.", "The forces are those of its calculated ferrimagnetic order at 0 K.", "The k-points can move a metal's low modes far: in our tests a denser mesh raised one by half in one metal, and made a large imaginary one real in another.", "An instability that the Fermi surface causes between the calculated wavevectors could be missed, as could a weak one to a uniform strain.", "The Debye temperature is that of a Debye spectrum with the same mean frequency, and can lie far from the usual one, which rests on the sound waves.", "The values leave out spin–orbit coupling.", "The remaining notes are on the crystal's structure and ground state.", "r²SCAN can give a metal moments that are too large, or that the real one lacks, and can choose the wrong order.", "r²SCAN puts the magnetic metals Cr, Fe and Co too low in energy beside many of their compounds, so this crystal's energy above the hull may be too high."], "caution": "The crystal's structure or ground state is in some doubt; see the notes after the results.", "structure": {"cell": {"a": 3.881}, "sites": [["Cr", "3c", 0, 0.5, 0.5], ["Ir", "1a", 0, 0, 0], ["N", "1b", 0.5, 0.5, 0.5]], "relaxed_in": "r²SCAN", "starting_structure": "a calculated one from the Materials Project"}, "values": {"has_imaginary_modes": false, "highest_frequency_cm-1": 693, "optical_frequencies_at_gamma_cm-1": [121, 121, 128, 129, 164, 164, 205, 240, 240, 629, 629, 651], "frequencies_at_zone_boundary_cm-1": {"R": [70, 86, 86, 95, 99, 99, 219, 219, 225, 277, 317, 441, 641, 641, 674], "X": [92, 114, 121, 144, 165, 167, 174, 189, 198, 207, 208, 351, 613, 651, 670], "M": [93, 93, 112, 134, 168, 168, 177, 193, 193, 256, 283, 413, 637, 653, 653]}, "dispersion_cm-1": {"(ζ, 0, 0)": {"ζ = 0": [0, 0, 0, 121, 121, 128, 129, 164, 164, 205, 240, 240, 629, 629, 651], "ζ = 1/8*": [35, 43, 60, 131, 131, 133, 138, 164, 172, 202, 238, 255, 627, 635, 651], "ζ = 1/4*": [65, 80, 97, 135, 144, 152, 167, 171, 185, 193, 231, 296, 622, 649, 650], "ζ = 3/8*": [85, 105, 115, 141, 155, 170, 175, 180, 194, 199, 219, 336, 616, 650, 663], "ζ = 1/2": [92, 114, 121, 144, 165, 167, 174, 189, 198, 207, 208, 351, 613, 651, 670]}, "(ζ, ζ, 0)": {"ζ = 0": [0, 0, 0, 121, 121, 128, 129, 164, 164, 205, 240, 240, 629, 629, 651], "ζ = 1/8*": [49, 53, 83, 133, 133, 137, 156, 169, 176, 200, 251, 256, 632, 634, 650], "ζ = 1/4*": [81, 86, 116, 147, 148, 158, 173, 183, 191, 215, 271, 313, 639, 644, 646], "ζ = 3/8*": [91, 106, 108, 143, 168, 170, 175, 182, 190, 246, 281, 383, 640, 648, 651], "ζ = 1/2": [93, 93, 112, 134, 168, 168, 177, 193, 193, 256, 283, 413, 637, 653, 653]}, "(ζ, ζ, ζ)": {"ζ = 0": [0, 0, 0, 121, 121, 128, 129, 164, 164, 205, 240, 240, 629, 629, 651], "ζ = 1/8*": [61, 66, 90, 129, 144, 146, 161, 171, 178, 229, 249, 254, 631, 633, 654], "ζ = 1/4": [90, 93, 118, 124, 151, 155, 195, 199, 216, 267, 276, 318, 634, 638, 661], "ζ = 3/8*": [96, 98, 103, 109, 119, 122, 214, 215, 227, 275, 307, 404, 639, 641, 669], "ζ = 1/2": [70, 86, 86, 95, 99, 99, 219, 219, 225, 277, 317, 441, 641, 641, 674]}}, "density_of_states": {"bin_width_cm-1": 40, "percent_of_modes": [0, 2, 20, 15, 15, 13, 6, 4, 2, 2, 1, 0, 0, 0, 0, 8, 11, 1]}, "mean_frequency_cm-1": 274, "mean_frequency_by_element_cm-1": {"Cr": 223, "Ir": 108, "N": 596}, "debye_temperature_of_the_mean_frequency_K": 526, "widest_gap_cm-1": 158, "branch_groups": [{"branches": 12, "range_cm-1": [0, 441], "kinetic_energy_percent": {"Cr": 72, "Ir": 25}}, {"branches": 3, "range_cm-1": [599, 693], "kinetic_energy_percent": {"N": 88, "Cr": 12}}], "zero_point_energy_meV_per_atom": 51.0, "vibrational_free_energy_meV_per_atom": {"50 K": 51, "100 K": 48, "200 K": 35, "298 K": 12, "600 K": -96, "1000 K": -296}, "vibrational_entropy_J_per_K_mol_atoms": {"50 K": 1.8, "100 K": 7.6, "200 K": 18.1, "298 K": 25.9, "600 K": 41.7, "1000 K": 54.0}, "isochoric_heat_capacity_J_per_K_mol_atoms": {"50 K": 4.8, "100 K": 11.9, "200 K": 18.2, "298 K": 20.9, "600 K": 23.7, "1000 K": 24.5}, "isochoric_specific_heat_at_298_K_J_per_g_K": 0.289, "mean_on_site_force_constant_N_per_m": {"Cr": 189, "Ir": 141, "N": 308}, "rms_displacement_along_one_axis_at_298_K_Å": {"Cr": 0.07, "Ir": 0.062, "N": 0.06}, "rms_displacement_along_one_axis_at_0_K_Å": {"Cr": 0.042, "Ir": 0.029, "N": 0.048}}, "ground_state": {"method": "r²SCAN", "program": "dft", "energy_above_hull_meV_per_atom": 94, "magnetic_order": "ferrimagnetic"}, "notes_on_the_results": {"notes": ["For the interpolation, each force constant is shared among its pair's periodic images, with weights that fall as the seventh power of their distance, and the shares are then adjusted to meet Born and Huang's conditions of rotational invariance and zero stress. That leaves the modes at the superlattice's own wavevectors as they were calculated.", "The zone's boundary is listed only where a wave doubles the cell. The softest mode there has 100% of its kinetic energy on Cr. Cr moves furthest.", "The dispersion's lines are in the reciprocal axes of the conventional cell, and run from Γ up to the wave that doubles the primitive cell. A point with * is interpolated, which is least sure for the lowest branches, and can make a real mode imaginary, or an imaginary one real. The moments make some equivalent directions unlike. Each line is only one of those, and its indices don't say which.", "The remaining notes are on the crystal's structure and ground state.", "A non-collinear magnetic order, of which none was calculated, is likely to be lower.", "In its magnetic order, a distortion strains the crystal by up to 0.2%, which is averaged out in the structure that is given."]}, "run_times": {"this_property": ["r²SCAN single point (5 atoms, 2,000 k-points, spin-polarised): 23 s on 4 vCPUs (AMD EPYC).", "r²SCAN single point, 25 runs (spin-polarised): from 30 s (5 atoms, 2,000 k-points) to 3.3 min (20 atoms, 500 k-points) on 16 vCPUs (AMD EPYC), summing to 34 min.", "phonopy, phonon spectrum and thermal properties from given force constants (5 atoms): 1 s on 4 vCPUs (AMD EPYC).", "phonopy, phonon spectrum and thermal properties from given force constants (5 atoms): 1 s on 1 vCPU (Intel Xeon).", "phonopy, phonon density of states from given force constants (5 atoms): 1 s on 1 vCPU (Intel Xeon).", "phonopy, phonon dispersion from given force constants (5 atoms): 1 s on 1 vCPU (Intel Xeon).", "Together these used 9.2 vCPU-hours."]}}